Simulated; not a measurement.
{"formula": "Tl2BeGeTe4", "space_group": "I-42m", "property": "spin–orbit splittings at the band edges", "method": {"name": "r²SCAN with spin–orbit coupling", "program": "dft", "known_error": "In our tests on 11 semiconductors with no atom heavier than tellurium, r²SCAN's split-off energies were typically 5% under the measured ones (in Carrier and Wei, arXiv:cond-mat/0403409), while its gaps are usually too narrow, and its spin splittings have had only one test against measurement (Sakano et al., arXiv:1205.3005)."}, "notes": ["The bands, and so the gap, were made self-consistent with spin–orbit coupling, with no atom moved.", "Coordinates of k are in the reciprocal axes of the conventional cell.", "The remaining notes are on the crystal's structure and ground state.", "Without spin–orbit coupling, a narrow gap in r²SCAN+rVV10 of a compound of Sb, Te, Hg or Tl can be too wide as well as too narrow.", "With spin–orbit coupling a gap in r²SCAN+rVV10 is usually too narrow, so it needn't be nearer the real one than the gap without."], "values": {"r²SCAN_gap_without_the_coupling_eV": 0.64, "r²SCAN_gap_with_the_coupling_eV": 0.47, "valence_top_at": "near k = (0.01, 0, 0.72)", "conduction_bottom_at": "near k = (0.97, 0, 0.09)", "valence_spin_splitting_meV": 2, "conduction_spin_splitting_meV": 15}, "structure": {"cell": {"a": 8.439, "c": 6.625}, "sites": [["Tl", "4c", 0, 0.5, 0], ["Be", "2a", 0, 0, 0], ["Ge", "2b", 0, 0, 0.5], ["Te", "8i", 0.1627, 0.1627, 0.2383]], "relaxed_in": "r²SCAN+rVV10", "starting_structure": "a calculated one, made by putting other elements into a structure from the Materials Project or the Crystallography Open Database and relaxing it with the learned potential PET-OMat"}, "ground_state": {"method": "r²SCAN+rVV10", "program": "dft", "energy_above_hull_meV_per_atom": 19, "magnetic_order": "none"}, "notes_on_the_results": {"notes": ["Without the coupling, neither edge is a threefold level that lies clear of the other bands, so no split-off energy is given.", "Spins at the valence edge: the band's two branches lie 2.2 meV apart. The edge is a valley away from the k-points at which time reversal makes them meet, so it has no linear coefficient.", "Spins at the conduction edge: the band's two branches lie 15 meV apart. The edge lies 0.092 Å⁻¹ from the zone-boundary point k = (1, 0, 0), where time reversal makes them meet, and 11 meV lower than the band there. Near that point they part by 2αk, with α of 0.32 eV Å across [0 0 1] and next to nothing along it. But the edge lies in a direction in which they part far less, so it has been moved by something else, and no linear coefficient describes it."]}, "run_times": {"this_property": ["r²SCAN single point, 2 runs (8 atoms): 4 s (45 k-points) and 6 s (192 k-points) on 4 vCPUs (AMD EPYC).", "r²SCAN single point with band energies, 3 runs (8 atoms, 96 k-points): from 9 s (bands at 17 k-points) to 28 s (bands at 43 k-points) on 4 vCPUs, summing to 65 s.", "r²SCAN+SOC single point with band energies (8 atoms, 4×4×4 k-mesh, with a search for the band edges over many further k-points): 22 s on 16 vCPUs (Intel Xeon).", "Together these used 11 vCPU-minutes."]}}